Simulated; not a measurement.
{"formula": "Li3CrF6", "space_group": "C2/c", "property": "effective masses", "method": {"name": "r²SCAN+U without spin–orbit coupling or phonons, as the bare bands' conductivity masses, averaged over each edge's carriers at 300 K", "program": "The DFT code and BoltzTraP2 26.3.1"}, "notes": ["A carrier's mass is the harmonic mean over directions.", "The distance to the next band is the least at one k-point, among the states within 0.1 eV of the edge.", "A density-of-states mass is that of one band with both spins which would hold as many carriers.", "The moments are held in their order, which a real crystal may have lost at 300 K. Another order, even of nearly the same energy, can halve or double a heavy mass.", "Values are capped at 50 mₑ. A heavier mass is only rough, and the interpolation's noise can make it far too light.", "These masses can depend strongly on the U, and with the same U two codes differed by a quarter in one of our tests. Real carriers in such a crystal may hop as small polarons, which are left out.", "Coordinates of k are in the reciprocal axes of the conventional cell.", "The remaining notes are on the crystal's structure and ground state.", "In our tests on five chlorides and bromides, the gap in r²SCAN with a U was up to 1.5 eV too narrow. We have tested no fluoride, whose gap may be several eV too narrow.", "r²SCAN+U can choose the wrong magnetic order, or give one to a crystal that really has none."], "caution": "Some of these results are doubtful; see the notes after them.", "values": {"electron_mass_mₑ": "over 50", "electron_masses_by_direction_mₑ": {"at 7° from [10−1]": 42, "at 13° from [101]": "over 50", "along b": "over 50"}, "electron_density_of_states_mass_mₑ": 12, "effective_density_of_conduction_states_at_300_K_per_cm3": 1e+21, "conduction_bottom_at": "Γ", "distance_to_the_next_conduction_band_of_its_spin_eV": 0.0, "distance_to_the_conduction_bottom_of_the_other_spin_eV": 0.85, "hole_mass_mₑ": 34, "hole_masses_by_direction_mₑ": {"along c": 12, "normal to the bc plane": "over 50", "along b": "over 50"}, "hole_density_of_states_mass_mₑ": 12, "effective_density_of_valence_states_at_300_K_per_cm3": 1.1e+21, "valence_top_at": "zone-boundary point k = (0.5, 0.5, 0)", "distance_to_the_next_valence_band_of_its_spin_eV": 0.0, "distance_to_the_valence_top_of_the_other_spin_eV": 2.14}, "structure": {"cell": {"a": 14.241, "b": 8.577, "c": 9.935, "beta": 95.62}, "sites": [["Li", "4e", 0, 0.1858, 0.25], ["Li", "8f", 0.0203, 0.3482, 0.5318], ["Li", "8f", 0.1417, 0.1505, 0.7705], ["Li", "8f", 0.1682, 0.2967, 0.0495], ["Li", "8f", 0.2023, 0.1427, 0.4322], ["Cr", "4a", 0, 0, 0], ["Cr", "8f", 0.1622, 0.4975, 0.2926], ["F", "8f", 0.0731, 0.166, 0.4336], ["F", "8f", 0.0738, 0.0055, 0.1696], ["F", "8f", 0.0776, 0.163, 0.9379], ["F", "8f", 0.0804, 0.4905, 0.9345], ["F", "8f", 0.091, 0.3387, 0.193], ["F", "8f", 0.0971, 0.3408, 0.6918], ["F", "8f", 0.232, 0.3376, 0.8858], ["F", "8f", 0.24, 0.3432, 0.3903], ["F", "8f", 0.2497, 0.4785, 0.1566]], "relaxed_in": "r²SCAN+U (U = 1 eV on Cr)", "starting_structure": "a calculated one from the Materials Project"}, "ground_state": {"method": "r²SCAN+U", "program": "dft", "energy_above_hull_meV_per_atom": 0, "magnetic_order": "ferromagnetic", "kind_of_order_is_decided_in_this_method": false}, "notes_on_the_results": {"notes": ["Electrons, whose edge lies at Γ: 41.8 mₑ at 7° from [10−1], 70 at 13° from [101] and 120 along b, with a harmonic mean of 64. Their density-of-states mass, that of one band with both spins which would hold as many carriers as all their valleys do, is 11.8 mₑ. At the edge's own wavevector, the next band of its spin lies 0.03 eV higher. Among the states within 0.1 eV of the edge, that vertical distance falls to zero. The other spin's edge lies about 0.85 eV higher.", "The valence band comes within 0.02 eV of its top at Γ too.", "Holes, whose edge lies at the zone-boundary point k = (0.5, 0.5, 0): 11.8 mₑ along c, 510 normal to the bc plane and 910 along b, with a harmonic mean of 34.1. Their band comes within 0.02 eV of that edge at Γ, where the gap counts as direct. Their density-of-states mass, that of one band with both spins which would hold as many carriers as all their valleys do, is 12.2 mₑ. At the edge's own wavevector, the next band of its spin lies 0.08 eV lower. Among the states within 0.1 eV of the edge, that vertical distance falls to zero. The other spin's edge lies about 2.14 eV lower.", "The remaining notes are on the crystal's structure and ground state.", "The magnetic order is undecided, since the lowest states are too close to rank with confidence."], "on_the_method": {"known_error": "We have no test on magnets or on bands as narrow as its electrons' and holes', whose masses depend strongly on the functional and the U, and whose real carriers often hop as small polarons."}}, "run_times": {"this_property": ["r²SCAN+U single point with band energies, 7 runs (60 atoms, 72 k-points, spin-polarised): from 26 s (bands at 1 k-point) to 2.4 min (bands at 160 k-points) on 16 vCPUs (AMD EPYC), summing to 10 min.", "BoltzTraP2, band interpolation and Boltzmann transport (60 atoms, 30 bands, 80 irreducible k-points): 6 s on 4 vCPUs (AMD EPYC).", "Together these used 2.7 vCPU-hours."]}}